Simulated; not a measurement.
{"property": "adsorption energy", "adsorbate": "SiH3(NMe2)", "adsorbate_name": "(dimethylamino)silane", "adsorbate_formula": "C2H9NSi", "surface": "α-quartz SiO₂(10-10) with 7.6 vicinal silanols per nm²", "series": ["Adsorption of SiH3(NMe2) on hydroxylated SiO₂, changing its form and face"], "definition": "The energy of the slab with one adsorbate, less those of the relaxed clean slab and the free adsorbate, so that a negative one means binding. It has no zero-point, thermal or spin–orbit term.", "method": "Plane-wave PAW DFT, with a dipole correction and Gaussian smearing of 0.01 eV, extrapolated to none. r²SCAN+rVV10 relaxed the slabs at a cutoff of 570 eV with the Γ point. rev-vdW-DF2, RPBE-D3, HSE06-D3 and ωB97M-V are self-consistent single points on those structures, at 510 eV (570 for ωB97M-V). D3 is the dftd3 library's, with zero damping for RPBE and Becke–Johnson damping for HSE06. The free adsorbate is in a box, at Γ, relaxed from a conformer that the learned potential OrbMol chose. The DFT code's cutoffs are the middle of a smooth edge, and its single points have its search for lower electronic states. The slab's runs have no spin, and that with the adsorbate was tested for a magnetic state.", "slab": "The slab was cut from the bulk crystal, with six planes of Si. Its lowest layers are held at the bulk's places, and their cut bonds are capped with OH. Its top was annealed with the learned potential PET-MAD-S 1.6, and r²SCAN+rVV10 then chose among several forms. Its cell has 30 Si, 70 O and 20 H, and one adsorbate on one side, which is 0.76 per nm².", "search": "The learned potential PET-MAD with D3 and another learned potential proposed poses from 240 starts and 48 further moves. DFT took a few steps in 10 trials, and went on to relax 5. The search was for the whole molecule, and didn't look for its reactions, whose products may lie much lower. Starts were put in contact, so a barrier may lie between the gas and a structure here.", "known_errors": "Against 14 measured energies of small molecules on hydroxylated silica, r²SCAN+rVV10 failed our check. It missed them by 0.51 eV on average (95% of their mean), mostly binding too strongly, and changes between like cases by 0.30 eV (326%). The other methods' errors in the energies were 83% in rev-vdW-DF2, 78% in RPBE-D3, 101% in HSE06-D3 and 93% in ωB97M-V. All but one of those cases set a powder against the best site of a small patch of glass, which has deep hollows and strained Si. They leave out additions across a Si–O bond, by a rule made after the first results. On quartz, the one crystal, r²SCAN+rVV10's error was 5%. None of those adsorbates had Si. In 76 adsorptions of molecules on silicon and, less often, its oxide and nitride, mostly weak ones, the mean differences from our values corrected to CCSD(T) were 8% (0.05 eV) for r²SCAN+rVV10, 10% for rev-vdW-DF2, 12% for ωB97M-V, 15% for RPBE-D3 and 17% for HSE06-D3. In 70 random cases, two searches that were at least as thorough as this one differed by over 0.05 eV in five (by up to 1.2 eV, or about 50%), and in a sixth only one of them found a minimum with the molecule whole. So a lower structure is missed in a few per cent or more. In 25 cases, 1.3 to 2 times the area moved the energy by 0.02 eV on average (1%), and 0.19 at most. In 27 cases on nine crystalline faces, a slab half as thick again moved it by 0.01 eV on average (1%) and 0.08 at most, but on rutile TiO₂(110) the thickness moved it by up to 0.3 eV (12%).", "adsorption_energy_eV": {"r²SCAN+rVV10": -0.76, "rev-vdW-DF2": -0.72, "RPBE-D3": -0.7, "HSE06-D3": -0.77, "ωB97M-V": -0.71}, "agreement": "The 5 functionals agree on the sign. They span 0.07 eV, or 9% of r²SCAN+rVV10's value.", "log10_of_the_desorption_rate_per_s": {"about": "Only an estimate, which takes the binding energy for the barrier. Its prefactor of 1e16 per second is assumed, and could be off by two or three powers of ten. Each 0.1 eV of error in the energy is about another, and r²SCAN+rVV10 mostly binds too strongly, so the true rate is probably higher, and may lie outside the range. A reaction may come first.", "150 °C": {"r²SCAN+rVV10": 7, "range_over_the_functionals": [7, 8]}, "300 °C": {"r²SCAN+rVV10": 9, "range_over_the_functionals": [9, 10]}}, "in_r²SCAN+rVV10": {"geometry": {"about": "A bond here is a distance within 0.4 Å of the sum of two covalent radii, or 0.3 Å with H.", "binding": "No atom of it is within bonding distance of the surface. It accepts 1 hydrogen bond.", "hydrogen_bonds_ang": [{"surface O–H···N": 1.57}], "height_of_its_lowest_N_over_the_outermost_O_ang": 2.19, "its_most_changed_bonds_free_and_adsorbed_ang": {"Si–N": [[1.717, 1.756]], "C–N": [[1.45, 1.473], [1.45, 1.471]]}, "largest_move_in_the_slab_but_for_H_ang": {"O": 0.31}, "shortest_distance_to_its_periodic_images_ang": 6.9}, "parts_of_the_energy_eV": {"straining_the_slab": 0.32, "straining_the_adsorbate": 0.06, "joining_the_two_in_those_shapes": -1.14}, "rVV10's_term_within_the_whole_eV": -0.28, "bader_charges_e": {"net_on_the_adsorbate's_atoms": 0.11, "at_its_closest_bonds_before_and_after": {"surface H (which had bonds to 1 O)": [0.64, 0.62], "adsorbate N (which had bonds to 2 C and 1 Si)": [-1.54, -1.5]}}, "dipole_of_the_free_adsorbate_debye": 1.03, "shift_of_the_vacuum_level_on_adsorption_eV": -0.64, "other_relaxed_structures": [{"binding": "No atom of it is within bonding distance of the surface. It accepts 1 hydrogen bond.", "energy_from_the_same_zero_eV": -0.72}, {"binding": "No atom of it is within bonding distance of the surface, and it has no ordinary hydrogen bond.", "energy_from_the_same_zero_eV": -0.39}], "structure": {"about": "In Å, from the slab's nearest atom, with z along the outward normal.", "cell_ang": [[11.121, 0.0, 0.0], [0.937, 11.766, 0.0], [0.0, 0.0, 30.0]], "adsorbate": ["Si 1.32 0.86 2.09", "H 1.66 2.16 1.46", "H 2.25 -0.21 1.69", "H 1.32 1.00 3.57", "C -0.80 -0.86 1.99", "N -0.27 0.41 1.49", "C -1.28 1.48 1.55", "H -1.68 -1.14 1.41", "H -1.09 -0.79 3.05", "H -0.05 -1.65 1.89", "H -2.15 1.19 0.95", "H -1.62 1.65 2.58", "H -0.87 2.41 1.15"], "nearest_atoms_of_the_slab": ["H 0.00 0.00 0.00", "H -3.63 0.35 -0.60", "O -0.31 4.20 -0.54", "O -3.27 -0.55 -0.52", "O 0.22 -0.41 -0.93", "H 0.86 -1.91 -0.64", "H 3.46 2.71 -0.54", "O -4.13 1.99 -0.87", "H 1.84 4.36 -0.58", "O 3.88 1.83 -0.54", "O 1.26 -2.81 -0.56", "H -0.75 5.08 -0.54", "O 0.58 2.10 -1.67", "Si -0.46 3.31 -1.88", "O 2.77 4.30 -0.82", "O -2.12 -2.62 -1.60", "O -1.92 2.66 -2.13", "H -5.06 2.09 -0.63", "Si -3.13 -1.39 -1.89", "H 3.56 -2.69 -0.61", "Si -3.51 2.92 -2.07", "Si 0.78 0.55 -2.10"]}}, "orbital_levels_from_the_vacuum_eV": {"about": "A thin slab's edges differ from a thick crystal's, and may be those of either face. An empty level within 1.2 eV of the vacuum is left out.", "r²SCAN+rVV10": {"clean_slab_over_the_whole_zone": {"highest_filled": -8.49, "lowest_empty": -2.05}, "free_adsorbate": {"highest_filled": -5.36}, "with_the_adsorbate_on_the_mesh": {"highest_filled": -6.4, "lowest_empty": -1.42, "shares_of_those_on_the_adsorbate": [0.8, 0.02]}}, "HSE06": {"clean_slab_over_the_whole_zone": {"highest_filled": -9.4, "lowest_empty": -1.85}, "free_adsorbate": {"highest_filled": -6.06}, "with_the_adsorbate_on_the_mesh": {"highest_filled": -7.08, "lowest_empty": -1.21, "shares_of_those_on_the_adsorbate": [0.81, 0.02]}}}, "runs_below": "They are those on the slab with its adsorbate, and any that ran out of memory. The references' had like inputs, and are left out with their warnings. The first steps were stopped after six on purpose, which the DFT code can call a failure.", "run_times": ["relaxations with a learned potential, and not DFT (133 atoms): 32 s on one shared H100.", "search for poses with the learned potential PET-MAD-S 1.6.0 and D3 (133 atoms): 1,670 s on 16 vCPUs (AMD EPYC).", "r²SCAN+rVV10 first steps from several poses in the DFT code, 3 runs (133 atoms): 115 to 539 s each on 8 vCPUs (AMD EPYC).", "r²SCAN+rVV10 relaxation, 5 runs (133 atoms): 49 to 250 s each on 8 vCPUs (AMD EPYC, Intel Xeon).", "r²SCAN+rVV10 single point, 3 runs (133 atoms): 88 to 169 s each on 8 vCPUs (AMD EPYC, Intel Xeon).", "rev-vdW-DF2 and RPBE single points (133 atoms): 58 s on 8 vCPUs (Intel Xeon).", "HSE06 single point (133 atoms): 337 s on 8 vCPUs (Intel Xeon).", "ωB97M-V single point (133 atoms): 920 s on 8 vCPUs (Intel Xeon)."]}